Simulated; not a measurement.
{"formula": "SrPdAuAl2", "space_group": "P4/nmm", "property": "optical response and colour of a metal", "method": {"name": "r²SCAN", "program": "dft", "known_error": "In our tests on 21 metals, its reflectance near 633 nm missed the measured one by 4 percentage points in the median, but by 19 to 28 in copper, TiN and AuAl₂, and in an earlier test by 38 in VN."}, "notes": ["The spectrum is that of independent particles, without local fields or spin–orbit coupling. The free electrons' damping isn't calculated, but taken as 0.1 eV. The transitions between bands are smeared by 0.1 eV, and their lifetimes, which would smooth peaks and dips, are left out.", "A reflectance is a flat surface's at normal incidence, and the colour is that of its mirror reflection in daylight. They and ε are means over polarisations. The film is free-standing and has that mean ε, and the sunlight is AM1.5G. The sphere is far smaller than the wavelength, and a value for a range is a mean over photon energy. The dip is the lowest clear local minimum from 390 to 750 nm, and its place is only rough.", "r²SCAN puts the filled d bands of Au too high, so any transitions from them begin too low, in a true metal by some tenths of an eV.", "The lowest plasmon is taken as the first energy at which ε₁ rises through zero with an ε₂ under 2, or under 5 if that zero is sharp. The strongest peak of energy loss can lie far higher. Over 8 eV ε₁ often grazes zero, so the plasmon can be many eV wide, and another zero could have counted. Its energy hasn't been tested against measurement."], "values": {"unscreened_plasma_energy_of_free_electrons_eV": 4.83, "least_unscreened_plasma_energy_over_polarisations_eV": 3.76, "polarisation_of_plasmon_and_onset": "across c", "lowest_plasmon_eV": 12.71, "interband_onset_eV": null, "reflectance_percent": {"450 nm": 61, "550 nm": 65, "633 nm": 63, "650 nm": 62}, "permittivity_at_633_nm": {"ε1": -8.3, "ε2": 15}, "dip_in_reflectance": {"wavelength_nm": 680, "reflectance_percent": 62}, "interband_ε2": {"0.5 eV": 66, "0.75 eV": 54, "1 eV": 42, "1.25 eV": 26, "1.5 eV": 17, "2 eV": 15, "3 eV": 6.0, "5 eV": 5.7}, "plasmonic_quality_−ε1/ε2_at_633_nm": 0.54, "colour_CIELAB": {"L*": 84, "a*": -2, "b*": 2, "C*": 3}, "sunlight_absorbed_by_an_opaque_piece_percent": 31, "daylight_through_a_10_nm_film_percent": 30, "width_of_hyperbolic_range_eV": 0.0, "absorption_of_a_small_sphere_in_water_um2_per_um3": {"400 to 700 nm": 26, "700 to 1350 nm": 5.1}, "mean_interband_ε2_from_800_to_2500_nm": 40}, "structure": {"origin_choice": 2, "cell": {"a": 4.478, "c": 10.274}, "sites": [["Sr", "2c", 0.25, 0.25, 0.2429], ["Pd", "2a", 0.75, 0.25, 0], ["Au", "2c", 0.25, 0.25, 0.6344], ["Al", "2b", 0.75, 0.25, 0.5], ["Al", "2c", 0.25, 0.25, 0.8887]], "relaxed_in": "r²SCAN", "starting_structure": "a calculated one from the Open Quantum Materials Database"}, "ground_state": {"method": "r²SCAN", "program": "dft", "energy_above_hull_meV_per_atom": 24, "magnetic_order": "none"}, "notes_on_the_results": {"notes": ["The free electrons' plasma energy is 4.83 eV (5.3 across c and 3.8 along c). The plasmon is given for light polarised across c, where the crystal conducts best. That polarisation's ε₁ first rises through zero at 4.40 eV, but with an ε₂ of 4.0 that is too damped to count as a plasmon. With such a loss a zero counts only if its width is under a fifth of its energy, and this one's width is 3.11 eV. The lowest zero that is sharp, or has little loss, is the plasmon at 12.71 eV.", "Up to 8 eV, the mean ε₂ of the transitions between bands has a local peak of 6.5 at 5.2 eV. For light polarised across c, the ε₂ of the transitions between bands is already over 1 at 0.3 eV, the lowest energy that is looked at, so no onset is given. A clear window, in which it stays under 1 just above the plasmon, is looked for only where the plasmon lies under 5 eV.", "At 633 nm, by axis, ε is −4.4 + 17i across c and −16 + 12i along c. Depending on the polarisation, it reflects 57% across c and 76% along c, a contrast of 20 points by the unrounded values.", "Between 0.5 and 5 eV, a small sphere of it in water absorbs with its most prominent peak at 3.80 eV, where its cross-section for each volume is 86 μm² per μm³ and ε is −2.7 + 3.8i for the polarisation that absorbs most. The sphere's plasmon needs ε₁ near −3.5 and a small ε₂.", "From 3.75 eV to 4.39 eV, ε₁ is negative for one polarisation and positive for another, and that is the widest of several such stretches. But to count as hyperbolic it has to be larger in size than ε₂ in both, and no such range is 0.05 eV wide. Within that stretch it comes nearest at 4.05 eV, where ε is −1.4 + 3.5i across c and 1.5 + 3.9i along c."]}, "run_times": {"this_property": ["r²SCAN single point with independent-particle optics (10 atoms, 294 k-points, 147-point k-mesh for the optics, 136 bands, k·p interpolation between the k-points): 58 s on 4 vCPUs (AMD EPYC)."]}}